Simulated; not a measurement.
{"formula": "CaLaAg3", "space_group": "Cmcm", "property": "optical response and colour of a metal", "method": {"name": "r²SCAN", "program": "dft", "known_error": "In our tests on 21 metals, its reflectance near 633 nm missed the measured one by 4 percentage points in the median, but by 19 to 28 in copper, TiN and AuAl₂, and in an earlier test by 38 in VN."}, "notes": ["The spectrum is that of independent particles, without local fields or spin–orbit coupling. The free electrons' damping isn't calculated, but taken as 0.1 eV. The transitions between bands are smeared by 0.1 eV, and their lifetimes, which would smooth peaks and dips, are left out.", "A reflectance is a flat surface's at normal incidence, and the colour is that of its mirror reflection in daylight. They and ε are means over polarisations. The film is free-standing and has that mean ε, and the sunlight is AM1.5G. The sphere is far smaller than the wavelength, and a value for a range is a mean over photon energy.", "r²SCAN puts the filled d bands of Ag too high, so any transitions from them begin too low, in a true metal by some tenths of an eV. r²SCAN misplaces the f levels of La, so the transitions from or to them are unreliable.", "The lowest plasmon is taken as the first energy at which ε₁ rises through zero with an ε₂ under 2, or under 5 if that zero is sharp. The strongest peak of energy loss can lie far higher. Over 8 eV ε₁ often grazes zero, so the plasmon can be many eV wide, and another zero could have counted. Its energy hasn't been tested against measurement."], "values": {"unscreened_plasma_energy_of_free_electrons_eV": 3.71, "least_unscreened_plasma_energy_over_polarisations_eV": 3.42, "polarisation_of_plasmon_and_onset": "along c", "lowest_plasmon_eV": 10.05, "interband_onset_eV": null, "reflectance_percent": {"450 nm": 56, "550 nm": 63, "633 nm": 68, "650 nm": 69}, "permittivity_at_633_nm": {"ε1": -9.1, "ε2": 8.6}, "interband_ε2": {"0.5 eV": 89, "0.75 eV": 63, "1 eV": 39, "1.25 eV": 21, "1.5 eV": 14, "2 eV": 8.3, "3 eV": 4.3, "5 eV": 4.7}, "plasmonic_quality_−ε1/ε2_at_633_nm": 1.1, "colour_CIELAB": {"L*": 84, "a*": 0, "b*": 7, "C*": 7}, "sunlight_absorbed_by_an_opaque_piece_percent": 30, "daylight_through_a_10_nm_film_percent": 44, "width_of_hyperbolic_range_eV": 0.0, "absorption_of_a_small_sphere_in_water_um2_per_um3": {"400 to 700 nm": 41, "700 to 1350 nm": 4.5}, "mean_interband_ε2_from_800_to_2500_nm": 42}, "structure": {"cell": {"a": 3.865, "b": 28.192, "c": 4.715}, "sites": [["Ca", "4c", 0, 0.207, 0.25], ["La", "4c", 0, 0.9266, 0.25], ["Ag", "4c", 0, 0.3241, 0.25], ["Ag", "4c", 0, 0.5244, 0.25], ["Ag", "4c", 0, 0.6215, 0.25]], "relaxed_in": "r²SCAN", "starting_structure": "a calculated one from the Alexandria database"}, "ground_state": {"method": "r²SCAN", "program": "dft", "energy_above_hull_meV_per_atom": 20, "magnetic_order": "none"}, "notes_on_the_results": {"notes": ["The free electrons' plasma energy is 3.71 eV (3.4 along a, 3.4 along b and 4.2 along c). The plasmon is given for light polarised along c, where the crystal conducts best. That polarisation's ε₁ first rises through zero at 3.79 eV, but with an ε₂ of 3.5 that is too damped to count as a plasmon. With such a loss a zero counts only if its width is under a fifth of its energy, and this one's width is 2.68 eV. The lowest zero that is sharp, or has little loss, is the plasmon at 10.05 eV.", "Up to 8 eV, the mean ε₂ of the transitions between bands has a local peak of 4.8 at 5.8 eV. For light polarised along c, the ε₂ of the transitions between bands is already over 1 at 0.3 eV, the lowest energy that is looked at, so no onset is given. A clear window, in which it stays under 1 just above the plasmon, is looked for only where the plasmon lies under 5 eV.", "At 633 nm, by axis, ε is −7.5 + 10i along a, −11 + 7.4i along b and −8.8 + 8.3i along c. Depending on the polarisation, it reflects 62% along a, 74% along b and 67% along c, a contrast of 12 points.", "Between 0.5 and 5 eV, a small sphere of it in water absorbs with its most prominent peak at 3.05 eV, where its cross-section for each volume is 75 μm² per μm³ and ε is −3.1 + 3.6i for the polarisation that absorbs most. The sphere's plasmon needs ε₁ near −3.5 and a small ε₂.", "From 3.77 eV to 4.25 eV, ε₁ is negative for one polarisation and positive for another, and that is the widest of several such stretches. But to count as hyperbolic it has to be larger in size than ε₂ in both, and no such range is 0.05 eV wide. Within that stretch it comes nearest at 4.13 eV, where ε is −0.72 + 3.1i along a, 0.73 + 3.2i along b and 0.14 + 3.7i along c."]}, "run_times": {"this_property": ["r²SCAN single point with independent-particle optics (10 atoms, 405 k-points, 186 bands, k·p interpolation between the k-points): 4.1 min on 4 vCPUs (AMD EPYC)."]}}